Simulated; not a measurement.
{"material": "amorphous SiO₂/largely crystalline HfO₂ with an oxide layer of 75% Ti and 25% In", "family": "dipole layers between amorphous silica and largely crystalline hafnia", "design": {"dopant": "In", "codopant": "Ti", "share": 75}, "added_cations_1e14_per_cm2": {"In": 1.81, "Ti": 5.44}, "method": "Learned potentials made this structure. NEP89 quenched the two films, and PET-MAD relaxed them, and then, with every mass set to 25 u, melted the middle of the stack at 5000 K, held it at 3200 K for 4.5 ps, cooled it to 1400 K in 9 ps and then to 100 K, and relaxed it. r²SCAN at 500 eV (PAW, Γ point, dipole correction) then relaxed it for up to 12 steps, towards 0.12 eV/Å. Atoms tagged 0 stayed where the potentials put them, and those tagged 2 moved as one body. The undoped stacks' and crystalline oxides' values were calculated beforehand in the DFT code, with the same PAW files. A threshold shift is the vacuum step of a blank, which is the same stack with a layer of HfO₂, less this stack's.", "check_against_measurements": "This method missed its check: for six elements, differences between mean shifts were 0.32 V off, where 0.25 was allowed and predicting no change gives 0.44. That supports a large change's direction, and not its size. The other quantities are unchecked. No measured shift was compared for In. Measured with Ti alone, in other stacks: about +0.25 V for 1 nm of its oxide (Maeng et al., Applied Physics Letters 96, 082905, 2010).", "limits": "There is no silicon channel, gate metal or fixed charge, and the layer was put at the interface by hand. The potentials have no explicit long-range electrostatics. PET-MAD's energies favour large dipoles more than r²SCAN's do, so it probably exaggerates differences between layers. The slab's free faces can set its gap. The melt's height is fixed by an assumed volume for each oxide, which the added thickness mostly repeats.", "note": "This is one small glass. Its step scatters from glass to glass by 0.6 to 1.2 V, depending on the layer, so only the mean of many is a prediction. A state's shares are as the DFT code divides it among the atoms, and another division would give other shares.", "zero_of_the_shifts": "The blank only adds HfO₂ to HfO₂, which should shift nothing, yet its vacuum step lies 0.26 ± 0.05 V from that of the stack with no layer, for an unknown cause. So the zero of these shifts is unsure by about that much, and those from the blank were mostly more negative than the measured ones. This layer's mean shift is negative from the blank and positive from the stack with no layer, so the calculation doesn't show which way it moves a threshold.", "threshold_shift_of_all_cells_V": {"mean": -0.133, "standard_error": 0.06, "cells": 127, "mean_from_the_stack_with_no_layer": 0.128}, "r2SCAN": {"vacuum_step_hafnia_less_silica_eV": -2.248, "slab_gap_eV": 3.199, "highest_filled_state_shares": {"O": 0.94, "Si": 0.03, "Hf": 0.0, "Ti": 0.01, "In": 0.01}, "lowest_empty_state_shares": {"O": 0.23, "Si": 0.01, "Hf": 0.03, "Ti": 0.72, "In": 0.01}, "threshold_shift_V": 0.608, "largest_force_left_eV_per_angstrom": 0.074, "dopants": {"In": {"effective_coordination_number": 3.6, "oxygen_bond_angstrom": 2.017, "share_of_its_oxygens_on_Si": 0.88, "share_of_its_oxygens_on_Hf": 0.0}, "Ti": {"effective_coordination_number": 4.26, "oxygen_bond_angstrom": 1.863, "share_of_its_oxygens_on_Si": 0.33, "share_of_its_oxygens_on_Hf": 0.43}}, "Si_O_Si_bridges": 40, "oxygens_on_one_Si": 16, "O_O_bonds": 0}, "HSE06_on_that_structure": {"vacuum_step_hafnia_less_silica_eV": -2.436, "slab_gap_eV": 4.47}, "structure_from_the_learned_potentials": {"cell_angstrom": [10.5, 10.5, 29.0], "elements": "O O Si O Si O Si O O O O Si O Si O O Si O O O O O O Si O O O O Si O O O Si Si Si O O Si O O Si O Si O O Si Si O O Si O Si Si O Si Si O O O O O O O O O O O Si O O Si Si O O Hf Hf O O O Hf Hf O O O O Hf Hf O Hf O Hf Hf O O O O O O O Hf Hf O O O O O O O O O Hf Hf O O O Hf Hf O O Hf O Hf O O O O Hf O Hf Hf O Hf Hf O O O O O Hf O Hf O O O O O Ti Ti O Ti O O O O Ti O O O Ti O O O O In In Ti O", "tags": "00001100111011010101000000110000100001011011001110101111010001100100101011122122111212212221211121221111211112211212122221222111222112221212122111111111111111111111111", "positions_angstrom": [[2.664, 7.051, 7.532], [5.564, 3.476, 8.003], [6.219, 0.589, 7.033], [2.446, 10.055, 8.943], [3.501, 3.514, 13.984], [4.997, 8.565, 11.66], [6.163, 3.412, 6.502], [1.375, 8.033, 5.499], [3.779, 4.605, 15.121], [6.61, 6.881, 10.09], [0.689, 6.26, 11.764], [8.824, 4.387, 7.321], [2.675, 0.85, 11.478], [5.243, 4.282, 11.651], [7.292, 1.156, 8.145], [0.42, 1.606, 12.406], [5.41, 6.345, 6.009], [3.977, 7.161, 9.829], [6.736, 7.254, 5.7], [0.35, 0.165, 10.112], [0.376, 8.959, 7.75], [8.032, 5.595, 8.0], [9.531, 3.603, 8.561], [0.558, 3.048, 8.583], [3.46, 4.846, 8.581], [6.916, 9.828, 6.298], [4.768, 3.519, 12.999], [8.145, 1.891, 10.667], [0.179, 8.973, 6.152], [4.008, 6.889, 5.315], [3.392, 2.081, 8.603], [5.607, 4.732, 5.685], [1.184, 1.224, 11.026], [7.649, 8.38, 6.491], [3.836, 6.4, 8.459], [9.908, 4.815, 6.18], [5.872, 1.86, 6.036], [8.165, 9.171, 11.993], [5.21, 6.528, 7.608], [1.009, 8.138, 10.08], [8.011, 3.057, 11.81], [7.77, 8.082, 8.101], [5.207, 7.195, 10.897], [7.696, 9.836, 10.541], [9.162, 8.438, 5.853], [3.307, 0.58, 7.981], [7.881, 6.809, 9.085], [8.16, 10.375, 13.092], [9.252, 4.012, 11.9], [0.934, 4.253, 6.074], [0.237, 2.812, 15.015], [4.21, 3.451, 8.867], [7.211, 0.815, 9.866], [1.039, 1.548, 17.362], [0.978, 9.451, 9.181], [8.552, 7.126, 17.272], [0.987, 2.714, 5.453], [4.401, 3.583, 10.468], [1.383, 4.032, 7.604], [1.86, 5.415, 5.441], [4.829, 0.07, 7.729], [1.063, 2.767, 10.149], [5.668, 0.991, 10.267], [2.594, 0.757, 6.526], [7.766, 3.491, 6.521], [7.657, 2.503, 13.345], [0.278, 0.039, 5.645], [2.464, 6.873, 5.912], [1.13, 0.299, 15.145], [0.528, 1.597, 7.834], [10.379, 7.364, 10.951], [1.073, 1.298, 6.305], [2.093, 3.622, 13.188], [7.651, 6.79, 18.632], [9.465, 5.222, 19.393], [2.392, 8.776, 23.264], [0.922, 8.779, 21.871], [5.162, 7.306, 15.033], [8.893, 8.787, 21.664], [2.394, 1.774, 23.264], [9.015, 8.992, 19.578], [10.211, 10.485, 20.041], [4.634, 8.724, 18.139], [1.247, 0.027, 23.685], [6.063, 5.183, 16.907], [2.394, 5.272, 23.262], [10.31, 3.525, 22.149], [9.564, 8.393, 17.703], [7.647, 5.278, 23.248], [3.692, 7.025, 23.634], [5.056, 7.026, 22.158], [3.999, 1.852, 19.447], [3.69, 0.025, 23.639], [6.105, 1.808, 18.728], [2.343, 7.234, 19.547], [4.809, 0.003, 20.052], [8.893, 1.776, 21.666], [6.188, 10.375, 16.044], [0.925, 5.275, 21.865], [5.054, 0.026, 22.161], [2.843, 5.147, 19.715], [3.218, 2.021, 14.638], [2.345, 0.476, 19.67], [7.496, 10.144, 19.162], [3.639, 8.78, 21.678], [6.778, 4.001, 11.363], [9.688, 5.956, 17.406], [3.977, 5.344, 18.14], [5.428, 0.425, 13.539], [6.169, 8.778, 21.865], [5.058, 3.525, 22.158], [7.855, 2.082, 19.606], [10.136, 3.396, 20.086], [6.171, 1.774, 21.872], [4.853, 3.75, 20.024], [10.312, 7.027, 22.147], [0.763, 1.731, 19.295], [8.944, 7.03, 23.616], [6.501, 0.024, 23.683], [7.646, 8.778, 23.25], [8.897, 5.278, 21.663], [6.88, 3.98, 15.518], [1.246, 3.526, 23.685], [8.942, 0.029, 23.627], [3.643, 1.773, 21.678], [7.881, 7.427, 15.873], [4.077, 6.154, 16.23], [9.253, 1.778, 18.323], [7.648, 1.775, 23.254], [10.308, 0.029, 22.151], [3.691, 3.522, 23.634], [3.251, 9.072, 19.498], [5.799, 10.315, 17.984], [6.171, 5.278, 21.864], [6.502, 3.53, 23.679], [1.249, 7.024, 23.68], [5.071, 6.735, 20.089], [8.941, 3.528, 23.619], [1.01, 7.168, 17.93], [3.643, 5.272, 21.678], [5.946, 5.36, 18.99], [0.925, 1.778, 21.869], [6.503, 7.028, 23.678], [10.003, 7.115, 20.021], [0.994, 5.27, 18.866], [7.032, 5.387, 14.139], [2.196, 0.063, 16.678], [9.688, 2.102, 16.386], [9.631, 8.502, 11.843], [6.818, 7.142, 14.348], [7.641, 4.101, 19.391], [4.981, 5.873, 11.843], [9.247, 6.761, 9.941], [7.298, 8.024, 12.8], [4.717, 0.722, 15.187], [3.923, 0.965, 17.541], [2.346, 3.104, 19.512], [8.552, 3.523, 16.404], [1.273, 1.753, 14.078], [2.206, 6.751, 16.487], [1.805, 9.158, 17.846], [8.649, 0.939, 15.564], [3.469, 9.946, 15.539], [0.678, 4.278, 11.898], [4.543, 0.019, 11.625], [7.34, 0.945, 14.253], [5.915, 2.287, 15.357]]}, "structure_after_r2SCAN": {"cell_angstrom": [10.5, 10.5, 29.0], "elements": "O O Si O Si O Si O O O O Si O Si O O Si O O O O O O Si O O O O Si O O O Si Si Si O O Si O O Si O Si O O Si Si O O Si O Si Si O Si Si O O O O O O O O O O O Si O O Si Si O O Hf Hf O O O Hf Hf O O O O Hf Hf O Hf O Hf Hf O O O O O O O Hf Hf O O O O O O O O O Hf Hf O O O Hf Hf O O Hf O Hf O O O O Hf O Hf Hf O Hf Hf O O O O O Hf O Hf O O O O O Ti Ti O Ti O O O O Ti O O O Ti O O O O In In Ti O", "tags": "00001100111011010101000000110000100001011011001110101111010001100100101011122122111212212221211121221111211112211212122221222111222112221212122111111111111111111111111", "positions_angstrom": [[2.664, 7.051, 7.532], [5.564, 3.476, 8.003], [6.219, 0.589, 7.033], [2.446, 10.055, 8.943], [3.459, 3.56, 13.819], [4.968, 8.625, 11.6], [6.163, 3.412, 6.502], [1.375, 8.033, 5.499], [3.49, 4.715, 14.914], [6.572, 6.883, 10.046], [0.615, 6.343, 11.842], [8.824, 4.387, 7.321], [2.545, 0.848, 11.572], [5.253, 4.339, 11.601], [7.292, 1.156, 8.145], [0.241, 1.599, 12.288], [5.41, 6.345, 6.009], [3.945, 7.184, 9.814], [6.736, 7.254, 5.7], [0.314, 0.157, 10.049], [0.376, 8.959, 7.75], [8.032, 5.595, 8.0], [9.531, 3.603, 8.561], [0.558, 3.048, 8.583], [3.46, 4.846, 8.581], [6.916, 9.828, 6.298], [4.844, 3.623, 13.004], [8.114, 1.92, 10.657], [0.179, 8.973, 6.152], [4.008, 6.889, 5.315], [3.392, 2.081, 8.603], [5.607, 4.732, 5.685], [1.1, 1.236, 10.965], [7.649, 8.38, 6.491], [3.836, 6.4, 8.459], [9.908, 4.815, 6.18], [5.872, 1.86, 6.036], [8.19, 9.264, 11.88], [5.21, 6.528, 7.608], [1.026, 8.127, 10.066], [7.986, 3.114, 11.755], [7.77, 8.082, 8.101], [5.191, 7.244, 10.857], [7.716, 9.884, 10.435], [9.162, 8.438, 5.853], [3.307, 0.58, 7.981], [7.87, 6.812, 9.081], [8.121, 10.445, 13.0], [9.234, 4.064, 11.828], [0.934, 4.253, 6.074], [0.322, 2.925, 14.714], [4.21, 3.451, 8.867], [7.19, 0.856, 9.829], [1.102, 1.785, 17.065], [0.978, 9.439, 9.166], [8.58, 7.349, 16.941], [0.987, 2.714, 5.453], [4.382, 3.588, 10.473], [1.383, 4.032, 7.604], [1.86, 5.415, 5.441], [4.829, 0.07, 7.729], [1.061, 2.772, 10.131], [5.646, 1.024, 10.227], [2.594, 0.757, 6.526], [7.766, 3.491, 6.521], [7.619, 2.626, 13.316], [0.278, 0.039, 5.645], [2.464, 6.873, 5.912], [1.099, 0.345, 14.933], [0.528, 1.597, 7.834], [10.361, 7.434, 10.96], [1.073, 1.298, 6.305], [2.164, 3.531, 12.851], [7.672, 6.984, 18.281], [9.506, 5.455, 19.054], [2.434, 9.024, 22.935], [0.964, 9.027, 21.541], [5.133, 7.4, 14.72], [8.935, 9.036, 21.334], [2.436, 2.022, 22.934], [9.09, 9.247, 19.25], [10.284, 10.724, 19.722], [4.673, 8.954, 17.866], [1.288, 0.276, 23.355], [6.066, 5.274, 16.554], [2.435, 5.52, 22.932], [10.352, 3.774, 21.819], [9.574, 8.627, 17.37], [7.689, 5.526, 22.919], [3.733, 7.273, 23.304], [5.098, 7.275, 21.829], [4.058, 2.096, 19.103], [3.732, 0.274, 23.31], [6.162, 2.032, 18.419], [2.376, 7.455, 19.248], [4.862, 0.248, 19.74], [8.935, 2.025, 21.337], [6.282, 10.49, 15.779], [0.967, 5.523, 21.536], [5.096, 0.275, 21.831], [2.882, 5.397, 19.394], [3.197, 2.083, 14.499], [2.407, 0.728, 19.344], [7.553, 10.378, 18.893], [3.681, 9.029, 21.349], [6.775, 4.059, 11.258], [9.73, 6.193, 17.074], [4.009, 5.601, 17.824], [5.423, 0.574, 13.37], [6.21, 9.026, 21.535], [5.099, 3.774, 21.828], [7.896, 2.322, 19.304], [10.19, 3.65, 19.77], [6.213, 2.023, 21.542], [4.908, 3.991, 19.696], [10.354, 7.275, 21.817], [0.83, 1.987, 18.991], [8.986, 7.278, 23.287], [6.542, 0.273, 23.353], [7.688, 9.026, 22.92], [8.938, 5.527, 21.334], [6.947, 4.044, 15.193], [1.288, 3.775, 23.355], [8.984, 0.278, 23.297], [3.684, 2.022, 21.348], [7.88, 7.632, 15.561], [4.028, 6.279, 15.892], [9.31, 2.011, 18.047], [7.69, 2.024, 22.925], [10.35, 0.278, 21.822], [3.733, 3.77, 23.304], [3.285, 9.292, 19.196], [5.864, 10.519, 17.727], [6.213, 5.526, 21.534], [6.543, 3.778, 23.35], [1.291, 7.272, 23.35], [5.121, 6.954, 19.762], [8.983, 3.776, 23.29], [1.032, 7.396, 17.614], [3.684, 5.521, 21.348], [5.99, 5.578, 18.627], [0.966, 2.026, 21.54], [6.544, 7.277, 23.348], [10.035, 7.358, 19.689], [1.03, 5.503, 18.543], [7.089, 5.482, 13.85], [2.209, 0.236, 16.411], [9.761, 2.298, 16.12], [9.684, 8.649, 11.802], [6.806, 7.211, 14.087], [7.684, 4.326, 19.067], [4.966, 5.922, 11.805], [9.215, 6.818, 9.977], [7.315, 8.069, 12.559], [4.713, 0.854, 15.003], [4.0, 1.154, 17.237], [2.408, 3.35, 19.174], [8.634, 3.72, 16.117], [1.283, 1.756, 13.81], [2.22, 7.013, 16.177], [1.797, 9.374, 17.612], [8.724, 1.06, 15.416], [3.492, 10.046, 15.339], [0.641, 4.366, 11.845], [4.464, 0.063, 11.538], [7.336, 0.984, 14.2], [5.895, 2.391, 15.273]]}, "run_times": ["melt and quench of 2 cells with the learned potential PET-MAD, 64 runs (167 atoms): 2,274 to 6,223 s each on 4 vCPUs (AMD EPYC, Intel Xeon).", "r²SCAN relaxation, 128 runs (167 atoms): 106 to 886 s each on 16 vCPUs (AMD EPYC, Intel Xeon).", "HSE06 single point, 4 runs (167 atoms): 436 to 831 s each on 16 vCPUs (AMD EPYC, Intel Xeon)."]}